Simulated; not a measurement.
{"series": "Capture at the levels of Zr_Hf–N_i in monoclinic HfO₂", "what_changes": "the charge", "about": "These values are gathered from the members' own records, and the series may have further members that aren't given here. A pair of members is compared in the methods that have both. The methods disagree on it if two put it in opposite orders, each by more than any stated margin, and it's otherwise too close to tell if one is within that margin. Signs are counted likewise. A percentage is null where the mean size is within the margin. Agreement between methods doesn't show that they're right.", "quantities": [{"quantity": "the level above the valence band, in eV", "methods_and_checks": ["DFT, in supercells of 120 to 224 sites, with the screened hybrid HSE06, r²SCAN with 1/ε∞ of exact exchange (DD-r²SCAN), the middle-range hybrid HISS and plain r²SCAN. Each has its own band edges and its own curves, along the line between the two charges' minima. A small v is a vacancy. HSE06's levels passed their lab check, missing 55 measured ones, mostly in Si, Ge and GaN, by 0.13 eV on average (10% of the gap), while HISS's and r²SCAN's failed it. HSE06's differences within a host missed by 0.14 eV, nearly their own mean size, its only three in oxides were about 0.4 eV too shallow, and no gate oxide or silicon nitride was checked."], "members": [{"member": "(+2/+1)", "note": "Its own record has further notes.", "HSE06": 2.01, "DD-r²SCAN": 2.49, "HISS": 2.63, "r²SCAN": 1.17}, {"member": "(0/-1)", "note": "0 is never the stable charge.", "HSE06": 2.5, "DD-r²SCAN": 3.02, "HISS": 3.14, "r²SCAN": 1.76}, {"member": "(-1/-2)", "note": "-2 is never the stable charge. Its own record has further notes.", "HSE06": 4.51, "DD-r²SCAN": 4.81, "HISS": 5.11, "r²SCAN": 3.49}, {"member": "(-2/-3)", "note": "-2 is never the stable charge. Its own record has further notes. The search for starts, in HSE06 or r²SCAN, met a state well under its own lowest Zr_Hf–N_i(-3), at this charge or another, in which the host had rearranged further or another defect had formed. That state wasn't taken as a start.", "HSE06": 2.98, "DD-r²SCAN": 3.51, "HISS": 3.62, "r²SCAN": 2.26}], "agreement": {"margin": 0.03, "all methods": {"on_each_member's_sign": {"agree": 4, "disagree": 0}, "on_each_pair's_order": {"agree": 6, "disagree": 0}}, "DD-r²SCAN against HSE06": {"on_each_member's_sign": {"agree": 4, "disagree": 0}, "on_each_pair's_order": {"agree": 6, "disagree": 0}, "mean_difference": 0.458, "mean_absolute_difference_as_percent_of_the_mean_size": 15.2, "mean_absolute_difference_in_changes_between_members_as_percent_of_their_mean_size": 9.1}, "HISS against HSE06": {"on_each_member's_sign": {"agree": 4, "disagree": 0}, "on_each_pair's_order": {"agree": 6, "disagree": 0}, "mean_difference": 0.625, "mean_absolute_difference_as_percent_of_the_mean_size": 20.8, "mean_absolute_difference_in_changes_between_members_as_percent_of_their_mean_size": 1.8}, "r²SCAN against HSE06": {"on_each_member's_sign": {"agree": 4, "disagree": 0}, "on_each_pair's_order": {"agree": 6, "disagree": 0}, "mean_difference": -0.83, "mean_absolute_difference_as_percent_of_the_mean_size": 27.7, "mean_absolute_difference_in_changes_between_members_as_percent_of_their_mean_size": 12.5}}}, {"quantity": "the mean of the two charges' relaxation energies, in eV", "methods_and_checks": ["DFT, in supercells of 120 to 224 sites, with the screened hybrid HSE06, r²SCAN with 1/ε∞ of exact exchange (DD-r²SCAN), the middle-range hybrid HISS and plain r²SCAN. Each has its own band edges and its own curves, along the line between the two charges' minima. A small v is a vacancy. These missed their lab check: 20 in HSE06, mostly in GaN, were too large by 0.17 eV on average (53% of their mean), as an offset and not a factor, though changes within a host were good to 28%."], "members": [{"member": "(+2/+1)", "note": "Its own record has further notes. r²SCAN's rests on an extended curve.", "HSE06": 1.94, "DD-r²SCAN": 2.01, "HISS": 2.06, "r²SCAN": 1.83}, {"member": "(0/-1)", "note": "0 is never the stable charge.", "HSE06": 1.65, "DD-r²SCAN": 1.74, "HISS": 1.81, "r²SCAN": 1.49}, {"member": "(-1/-2)", "note": "-2 is never the stable charge. Its own record has further notes. HSE06's, DD-r²SCAN's, HISS's and r²SCAN's rest on an extended curve.", "HSE06": 3.32, "DD-r²SCAN": 3.28, "HISS": 3.75, "r²SCAN": 2.94}, {"member": "(-2/-3)", "note": "-2 is never the stable charge. Its own record has further notes.", "HSE06": 1.81, "DD-r²SCAN": 1.87, "HISS": 1.95, "r²SCAN": 1.63}], "agreement": {"margin": 0.03, "all methods": {"on_each_member's_sign": {"agree": 4, "disagree": 0}, "on_each_pair's_order": {"agree": 6, "disagree": 0}}, "DD-r²SCAN against HSE06": {"on_each_member's_sign": {"agree": 4, "disagree": 0}, "on_each_pair's_order": {"agree": 6, "disagree": 0}, "mean_difference": 0.045, "mean_absolute_difference_in_changes_between_members_as_percent_of_their_mean_size": 7.8}, "HISS against HSE06": {"on_each_member's_sign": {"agree": 4, "disagree": 0}, "on_each_pair's_order": {"agree": 6, "disagree": 0}, "mean_difference": 0.213, "mean_absolute_difference_as_percent_of_the_mean_size": 9.7, "mean_absolute_difference_in_changes_between_members_as_percent_of_their_mean_size": 18.5}, "r²SCAN against HSE06": {"on_each_member's_sign": {"agree": 4, "disagree": 0}, "on_each_pair's_order": {"agree": 6, "disagree": 0}, "mean_difference": -0.207, "mean_absolute_difference_as_percent_of_the_mean_size": 9.5, "mean_absolute_difference_in_changes_between_members_as_percent_of_their_mean_size": 16.1}}}, {"quantity": "the classical barrier to capturing an electron, in eV, where the level is in the gap and the curves give one under 2.5", "methods_and_checks": ["DFT, in supercells of 120 to 224 sites, with the screened hybrid HSE06, r²SCAN with 1/ε∞ of exact exchange (DD-r²SCAN), the middle-range hybrid HISS and plain r²SCAN. Each has its own band edges and its own curves, along the line between the two charges' minima. A small v is a vacancy. These missed their lab check: half of 16 in HSE06 were 0.12 to 2.3 eV where the measured activation energy is under 0.09, so a high one doesn't show that the real capture is slow."], "members": [{"member": "(+2/+1)", "note": "Its own record has further notes. HSE06's is not found, as the level stops moving."}, {"member": "(0/-1)", "note": "0 is never the stable charge."}, {"member": "(-1/-2)", "note": "-2 is never the stable charge. Its own record has further notes. HSE06's, DD-r²SCAN's, HISS's and r²SCAN's rest on an extended curve."}, {"member": "(-2/-3)", "note": "-2 is never the stable charge. Its own record has further notes.", "r²SCAN": 0.09}]}, {"quantity": "the classical barrier to capturing a hole, in eV, where the level is in the gap and the curves give one under 2.5", "methods_and_checks": ["DFT, in supercells of 120 to 224 sites, with the screened hybrid HSE06, r²SCAN with 1/ε∞ of exact exchange (DD-r²SCAN), the middle-range hybrid HISS and plain r²SCAN. Each has its own band edges and its own curves, along the line between the two charges' minima. A small v is a vacancy. These missed their lab check: half of 16 in HSE06 were 0.12 to 2.3 eV where the measured activation energy is under 0.09, so a high one doesn't show that the real capture is slow."], "members": [{"member": "(+2/+1)", "note": "Its own record has further notes. HSE06's and r²SCAN's rest on an extended curve.", "HSE06": 0.01, "DD-r²SCAN": 0.08, "HISS": 0.08, "r²SCAN": 0.05}, {"member": "(0/-1)", "note": "0 is never the stable charge. DD-r²SCAN's and r²SCAN's rest on an extended curve.", "r²SCAN": 0.06}, {"member": "(-1/-2)", "note": "-2 is never the stable charge. Its own record has further notes."}, {"member": "(-2/-3)", "note": "-2 is never the stable charge. Its own record has further notes. HSE06's, DD-r²SCAN's, HISS's and r²SCAN's rest on an extended curve."}]}]}